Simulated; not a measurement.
{"formula": "ScAl3", "space_group": "Pm-3m", "property": "the elastic constants, and the bulk, shear and Young's moduli", "method": {"name": "small strains, starting from the crystal as relaxed in AM05", "program": "VASP 6.6.1", "run_in": "AM05", "as_run": ["VASP strained the relaxed crystal, in AM05."], "in_general": "The cell is strained slightly along each independent direction, its atoms are relaxed, and the elastic constants are read from the stresses, in the ground state's own method and magnetic order. The moduli are Hill's means for a dense polycrystal at 0 K. They say how a perfect crystal gives at first, and nothing of when it yields or breaks. Our DFT code, VASP or ABINIT gives the forces and stresses, and our own scripts fit the constants to them. Outside our DFT code they also relax the atoms, and they correct VASP's stress for its cutoff."}, "notes": ["VASP strained the relaxed crystal, in AM05."], "values": {"bulk_modulus_in_GPa": 94, "shear_modulus_in_GPa": 77, "Young's_modulus_in_GPa": 182}, "structure": {"cell": {"a": 4.07}, "sites": [["Sc", "1a", 0, 0, 0], ["Al", "3c", 0, 0.5, 0.5]], "relaxed_in": "AM05", "starting_structure": "a calculated one from the Materials Project"}, "notes_on_the_results": {"notes": ["Elastic constants in GPa (atoms relaxed under strains of about 2%): C₁₁ = 192, C₁₂ = 44.2, C₄₄ = 79.6.", "A polycrystal, by Hill's mean: bulk modulus 93.5 GPa, shear modulus 77.3 GPa, Young's modulus 182 GPa, Poisson's ratio 0.18."]}, "run_times": {"this_calculation": ["The learned potential PET-OMat, finite-difference Hessian to precondition DFT's relaxation, 2 runs (4 atoms): 1 s each on 4 vCPUs (AMD EPYC).", "VASP, AM05 relaxation in a fixed cell for the elastic constants, 2 runs (4 atoms, 18×18×18 k-mesh, 1 step): 74 to 77 s each on 16 vCPUs (Intel Xeon).", "Together these used 40 vCPU-minutes."]}}